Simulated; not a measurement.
{"formula": "Cs2PaOBr5", "space_group": "I4mm", "property": "spin–orbit splittings at the band edges", "method": {"name": "r²SCAN with spin–orbit coupling", "program": "dft", "known_error": "In our tests on 11 semiconductors with no atom heavier than tellurium, r²SCAN's split-off energies were typically 5% under the measured ones (in Carrier and Wei, arXiv:cond-mat/0403409), while its gaps are usually too narrow, and its spin splittings have had only one test against measurement (Sakano et al., arXiv:1205.3005)."}, "notes": ["The bands, and so the gap, were made self-consistent with spin–orbit coupling, with no atom moved.", "Coordinates of k are in the reciprocal axes of the conventional cell.", "The remaining notes are on the crystal's structure and ground state.", "Few compounds of Pa have been made, so a missing competing phase is likelier than usual.", "Where empty 5f levels set the gap, that in r²SCAN+rVV10 can be far narrower than a hybrid functional's, and we haven't tested it against measurement.", "With spin–orbit coupling a gap in r²SCAN+rVV10 is usually too narrow, so it needn't be nearer the real one than the gap without."], "structure": {"cell": {"a": 7.815, "c": 10.512}, "sites": [["Cs", "4b", 0, 0.5, 0], ["Pa", "2a", 0, 0, 0.236], ["O", "2a", 0, 0, 0.062], ["Br", "2a", 0, 0, 0.5002], ["Br", "8c", 0.2547, 0.2547, 0.2512]], "relaxed_in": "r²SCAN+rVV10", "starting_structure": "a calculated one from the Alexandria database"}, "values": {"r²SCAN_gap_without_the_coupling_eV": 3.1, "r²SCAN_gap_with_the_coupling_eV": 2.88, "valence_top_at": "Γ", "conduction_bottom_at": "near k = (0.33, 0.33, 0)", "valence_spin_splitting_meV": 0, "valence_spin_splitting_coefficient_α_eV_Å": 0.07, "conduction_spin_splitting_meV": 13, "conduction_spin_splitting_coefficient_α_eV_Å": "under 0.05"}, "ground_state": {"method": "r²SCAN+rVV10", "program": "dft", "energy_above_hull_meV_per_atom": 27, "magnetic_order": "none"}, "notes_on_the_results": {"notes": ["Without the coupling, neither edge is a threefold level that lies clear of the other bands, so no split-off energy is given.", "Spins at the valence edge: the band's two branches lie within 1 meV of each other. Near Γ they part by 2αk, with a linear coefficient α of 0.07 eV Å across [0 0 1] and next to nothing along it. The two branches carry next to no spin.", "Spins at the conduction edge: the band's two branches lie 13 meV apart. The edge lies 0.190 Å⁻¹ from the zone-boundary point k = (0.5, 0.5, 0), where time reversal makes them meet, and 2.9 meV lower than the band there. Near that point they have no splitting that is linear in k, or one with a coefficient under 0.05 eV Å. The fit gives about 0.041, which is too small to be resolved here."]}, "run_times": {"this_property": ["r²SCAN single point, 2 runs (9 atoms): 10 s (3×3×3 k-mesh) and 16 s (5×5×5 k-mesh) on 4 vCPUs (Intel Xeon).", "r²SCAN single point with band energies, 2 runs (9 atoms, 3×3×3 k-mesh): 12 s (bands at 10 k-points) and 22 s (bands at 37 k-points) on 4 vCPUs (Intel Xeon).", "r²SCAN+SOC single point with band energies (9 atoms, 3×3×3 k-mesh, with a search for the band edges over many further k-points): 52 s on 16 vCPUs (Intel Xeon).", "Together these used 18 vCPU-minutes."]}}